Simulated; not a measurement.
{"formula": "ScZr5In3", "space_group": "P6_3/mcm", "property": "magnetic ground state among collinear orders", "method": {"name": "r²SCAN", "program": "dft", "known_error": "On metals with no moment on V to Ni or in an f shell in our tests, it told rightly whether a magnet has a net moment or is an antiferromagnet in 4 of 7, gave moments to 7 of 18 that have no magnetic order, and made weak magnets' moments several times too large. Its competing phases and elements may have used any of our builds. Put on one zero, their energies agreed within 0.13 meV per atom in nine of ten, but about one magnetic run in fifty ended in another state."}, "notes": ["The moments are spins alone, and a site's is that within a sphere whose radius is about 0.4 of its atom's shortest bond.", "A label such as Zr1 counts that element's sites, in the structure's order.", "The polarisation is averaged over about 0.1 eV.", "r²SCAN can give a metal moments that are too large, or that the real one lacks, and can choose the wrong order."], "caution": "Some of these results are doubtful; see the notes after them.", "structure": {"cell": {"a": 8.773, "c": 6.075}, "sites": [["Sc", "2b", 0, 0, 0], ["Zr", "4d", "1/3", "2/3", 0], ["Zr", "6g", 0.337, 0, 0.25], ["In", "6g", 0.6689, 0, 0.25]], "relaxed_in": "r²SCAN", "starting_structure": "a calculated one from the Alexandria database"}, "values": {"magnetic_order": "ferromagnetic", "kind_of_order_is_decided_in_this_method": true, "net_moment_μB_per_formula_unit": 1.19, "magnetisation_T": 0.068, "site_moments_μB": {"Sc": 0.58, "Zr1": -0.11, "Zr2": 0.13}, "spin_polarisation_at_fermi_level_percent": 13, "list_of_orders": [{"order": "parallel spins", "energy_meV_per_magnetic_atom": 0}, {"order": "spins opposed in none of the Sc–Sc pairs at 3.04 Å, all of the Zr2–Zr2 pairs at 4.17 Å and all at 5.04 Å", "energy_meV_per_magnetic_atom": 9.7}, {"order": "spins opposed in half of the Sc–Sc pairs at 3.04 Å and none of the Zr2–Zr2 pairs at 5.04 Å (0.4 μB on Sc)", "energy_meV_per_magnetic_atom": 62}, {"order": "spins opposed in all of the Sc–Sc pairs at 3.04 Å (0.4 μB on Sc and no moment on Zr)", "energy_meV_per_magnetic_atom": 101}]}, "ground_state": {"method": "r²SCAN", "program": "dft", "energy_above_hull_meV_per_atom": 25}, "notes_on_the_results": {"notes": ["By their coarse meshes of k-points, the list's energies can be several meV off.", "This is the lowest state found from seven collinear starts. The list's distances and energies, per Sc, are from rougher runs with fewer k-points, on the structure relaxed from parallel spins. With the full k-points, and relaxed only where that promised a gain, the best other state (spins opposed in none of the Sc–Sc pairs at 3.04 Å, 2/3 of Zr2–Zr2 at 4.17 Å and 2/3 at 5.04 Å) lies 13.1 meV per Sc higher. The list leaves out further states, from +74 up."]}}